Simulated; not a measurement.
{"series": "Exchange of X in SiMe3X with NH3, in the gas", "what_changes": "the ligand X", "about": "These values are gathered from the members' own records, and the series may have further members that aren't given here. A pair of members is compared in the methods that have both. The methods disagree on it if two put it in opposite orders, each by more than any stated margin, and it's otherwise too close to tell if one is within that margin. Signs are counted likewise. A percentage is null where the mean size is within the margin. Agreement between methods doesn't show that they're right.", "quantities": [{"quantity": "the reaction's enthalpy at 298 K, in kJ/mol", "methods_and_checks": ["Single points, in Gaussian bases, on PBE0-D3(BJ) structures, with shared vibrational and spin–orbit terms. CCSD(T) is in a triple-zeta basis, with MP2's correction to quadruple zeta. A member may never have been made. The check that follows covers only the members that are marked as within it. On 30 measured exchange enthalpies (nearly all the mean, per ligand, of replacing all of a centre's halides, methyls or hydrides with HF or water), ωB97M-V is off by a mean of 5 kJ/mol (11%), and passes the marks that were set beforehand."], "members": [{"member": "SiHMe3 (X = H)", "note": "It's within the check.", "ωB97M-V": -45.7, "PBE0-D3(BJ)": -39.8, "r²SCAN-D4": -47.1, "ωB97M(2)": -44.3, "CCSD(T)": -46.0}, {"member": "SiMe4 (X = Me)", "note": "It's within the check.", "ωB97M-V": -56.4, "PBE0-D3(BJ)": -52.1, "r²SCAN-D4": -57.2, "ωB97M(2)": -57.0, "CCSD(T)": -57.4}, {"member": "SiMe3Cl (X = Cl)", "note": "It's within the check.", "ωB97M-V": 57.0, "PBE0-D3(BJ)": 60.1, "r²SCAN-D4": 59.3, "ωB97M(2)": 56.4, "CCSD(T)": 54.3}, {"member": "SiMe3(NMe2) (X = NMe2, dimethylamido)", "ωB97M-V": 1.3, "PBE0-D3(BJ)": 1.1, "r²SCAN-D4": 0.0, "ωB97M(2)": 1.5, "CCSD(T)": 2.4}, {"member": "SiMe3(NEt2) (X = NEt2, diethylamido)", "ωB97M-V": -2.3, "PBE0-D3(BJ)": -3.2, "r²SCAN-D4": -5.6, "ωB97M(2)": -2.8, "CCSD(T)": -1.3}, {"member": "SiMe3(NC4H8) (X = NC4H8, pyrrolidino)", "ωB97M-V": 7.9, "PBE0-D3(BJ)": 8.2, "r²SCAN-D4": 6.8, "ωB97M(2)": 8.7, "CCSD(T)": 9.0}, {"member": "SiMe3(NHSiMe3) (X = NHSiMe3, trimethylsilylamido)", "ωB97M-V": 16.5, "PBE0-D3(BJ)": 17.7, "r²SCAN-D4": 15.5, "ωB97M(2)": 16.5, "CCSD(T)": 18.3}, {"member": "SiMe3(OMe) (X = OMe, methoxo)", "ωB97M-V": 50.4, "PBE0-D3(BJ)": 47.1, "r²SCAN-D4": 52.0, "ωB97M(2)": 50.6, "CCSD(T)": 51.5}, {"member": "SiMe3(OEt) (X = OEt, ethoxo)", "ωB97M-V": 51.3, "PBE0-D3(BJ)": 48.1, "r²SCAN-D4": 52.8, "ωB97M(2)": 51.7, "CCSD(T)": 52.8}], "agreement": {"margin": 4.0, "all methods": {"on_each_member's_sign": {"agree": 7, "disagree": 0, "too_close_to_tell": 2}, "on_each_pair's_order": {"agree": 32, "disagree": 0, "too_close_to_tell": 4}}, "PBE0-D3(BJ) against ωB97M-V": {"on_each_member's_sign": {"agree": 7, "disagree": 0, "too_close_to_tell": 2}, "on_each_pair's_order": {"agree": 34, "disagree": 0, "too_close_to_tell": 2}, "mean_difference": 0.8, "mean_absolute_difference_as_percent_of_the_mean_size": 7.8, "mean_absolute_difference_in_changes_between_members_as_percent_of_their_mean_size": 7.9}, "r²SCAN-D4 against ωB97M-V": {"on_each_member's_sign": {"agree": 7, "disagree": 0, "too_close_to_tell": 2}, "on_each_pair's_order": {"agree": 34, "disagree": 0, "too_close_to_tell": 2}, "mean_difference": -0.389, "mean_absolute_difference_as_percent_of_the_mean_size": 5.0, "mean_absolute_difference_in_changes_between_members_as_percent_of_their_mean_size": 4.3}, "ωB97M(2) against ωB97M-V": {"on_each_member's_sign": {"agree": 7, "disagree": 0, "too_close_to_tell": 2}, "on_each_pair's_order": {"agree": 34, "disagree": 0, "too_close_to_tell": 2}, "mean_difference": 0.144, "mean_absolute_difference_as_percent_of_the_mean_size": 1.6, "mean_absolute_difference_in_changes_between_members_as_percent_of_their_mean_size": 1.6}, "CCSD(T) against ωB97M-V": {"on_each_member's_sign": {"agree": 7, "disagree": 0, "too_close_to_tell": 2}, "on_each_pair's_order": {"agree": 32, "disagree": 0, "too_close_to_tell": 4}, "mean_difference": 0.4, "mean_absolute_difference_as_percent_of_the_mean_size": 4.0, "mean_absolute_difference_in_changes_between_members_as_percent_of_their_mean_size": 3.3}}}, {"quantity": "the saddle point's enthalpy over the separate reactants at 298 K, in kJ/mol", "methods_and_checks": ["Single points, in Gaussian bases, on PBE0-D3(BJ) structures, with shared vibrational and spin–orbit terms. CCSD(T) is in a triple-zeta basis, with MP2's correction to quadruple zeta. A member may never have been made. The check that follows covers only the members that are marked as within it. A check on 9 measured activation energies (of β-hydride elimination from alkyls of B, Al and Ga, and of the decay of SiH4, Si2H6 and GeH4) missed its marks, as only 5 gave a saddle in PBE0. With ωB97M-V added for such saddles, 9 of the same cases give one, and ωB97M-V is off by a mean of 10 kJ/mol (6.3%), and most on Si2H6, whose saddle lies under its products. Its changes between like molecules are 83% off, and too few are clear for a verdict. Any complex of the two reactants isn't calculated here. Where a Lewis acid meets a base such as NH3 or H2O, the barrier from their complex can be higher by 100 kJ/mol or more."], "members": [{"member": "SiHMe3 (X = H)", "ωB97M-V": 172.9, "PBE0-D3(BJ)": 161.1, "r²SCAN-D4": 160.7, "ωB97M(2)": 180.2, "CCSD(T)": 181.9}, {"member": "SiMe4 (X = Me)", "ωB97M-V": 217.8, "PBE0-D3(BJ)": 208.6, "r²SCAN-D4": 207.3, "ωB97M(2)": 224.0, "CCSD(T)": 223.2}, {"member": "SiMe3(NMe2) (X = NMe2, dimethylamido)", "ωB97M-V": 133.1, "PBE0-D3(BJ)": 122.9, "r²SCAN-D4": 121.8, "ωB97M(2)": 134.9, "CCSD(T)": 133.3}, {"member": "SiMe3(NEt2) (X = NEt2, diethylamido)", "ωB97M-V": 139.8, "PBE0-D3(BJ)": 130.4, "r²SCAN-D4": 128.6, "ωB97M(2)": 141.8, "CCSD(T)": 140.4}, {"member": "SiMe3(NC4H8) (X = NC4H8, pyrrolidino)", "ωB97M-V": 131.2, "PBE0-D3(BJ)": 121.3, "r²SCAN-D4": 120.4, "ωB97M(2)": 133.5, "CCSD(T)": 132.2}, {"member": "SiMe3(NHSiMe3) (X = NHSiMe3, trimethylsilylamido)", "ωB97M-V": 164.0, "PBE0-D3(BJ)": 152.8, "r²SCAN-D4": 152.2, "ωB97M(2)": 166.5, "CCSD(T)": 165.7}, {"member": "SiMe3(OMe) (X = OMe, methoxo)", "ωB97M-V": 142.5, "PBE0-D3(BJ)": 132.0, "r²SCAN-D4": 132.9, "ωB97M(2)": 146.1, "CCSD(T)": 147.9}, {"member": "SiMe3(OEt) (X = OEt, ethoxo)", "ωB97M-V": 143.3, "PBE0-D3(BJ)": 133.0, "r²SCAN-D4": 133.9, "ωB97M(2)": 146.6, "CCSD(T)": 148.3}], "agreement": {"margin": 4.0, "all methods": {"on_each_member's_sign": {"agree": 8, "disagree": 0}, "on_each_pair's_order": {"agree": 24, "disagree": 0, "too_close_to_tell": 4}}, "PBE0-D3(BJ) against ωB97M-V": {"on_each_member's_sign": {"agree": 8, "disagree": 0}, "on_each_pair's_order": {"agree": 24, "disagree": 0, "too_close_to_tell": 4}, "mean_difference": -10.3, "mean_absolute_difference_as_percent_of_the_mean_size": 6.6, "mean_absolute_difference_in_changes_between_members_as_percent_of_their_mean_size": 3.3}, "r²SCAN-D4 against ωB97M-V": {"on_each_member's_sign": {"agree": 8, "disagree": 0}, "on_each_pair's_order": {"agree": 24, "disagree": 0, "too_close_to_tell": 4}, "mean_difference": -10.9, "mean_absolute_difference_as_percent_of_the_mean_size": 7.0, "mean_absolute_difference_in_changes_between_members_as_percent_of_their_mean_size": 3.8}, "ωB97M(2) against ωB97M-V": {"on_each_member's_sign": {"agree": 8, "disagree": 0}, "on_each_pair's_order": {"agree": 24, "disagree": 0, "too_close_to_tell": 4}, "mean_difference": 3.62, "mean_absolute_difference_as_percent_of_the_mean_size": 2.3, "mean_absolute_difference_in_changes_between_members_as_percent_of_their_mean_size": 7.3}, "CCSD(T) against ωB97M-V": {"on_each_member's_sign": {"agree": 8, "disagree": 0}, "on_each_pair's_order": {"agree": 24, "disagree": 0, "too_close_to_tell": 4}, "mean_difference": 3.54, "mean_absolute_difference_as_percent_of_the_mean_size": 2.3, "mean_absolute_difference_in_changes_between_members_as_percent_of_their_mean_size": 11.6}}}]}